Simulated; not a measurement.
{"property": "capture of carriers at a defect's level", "host": "monoclinic ZrO₂", "formula": "ZrO2", "space_group": "P2_1/c", "defect": "Mo on a site of Zr", "symbol": "Mo_Zr", "level": "(+1/0)", "series": ["Capture at the levels of Mo_Zr in monoclinic ZrO₂", "Capture at the (+1/0) level of Mo_Zr in monoclinic ZrO₂, alone and with a neighbouring defect", "Capture at the (+1/0) level of defects on a site of Zr in monoclinic ZrO₂", "Capture at the (+1/0) level of Mo on a cation's site, in several hosts"], "method": "Every value is calculated by DFT, and not measured, in our plane-wave PAW DFT code. Each is under its method's name: the screened hybrid HSE06; DD-r²SCAN, which is r²SCAN with a share of 1/ε∞ = 0.206 of unscreened exact exchange; the middle-range hybrid HISS; or plain r²SCAN, whose gap is too narrow. The cell has 144 sites, on r²SCAN's lattice, with one mean-value k-point and smooth cutoffs centred on 510 eV (HSE06 and HISS) and 540 eV (DD-r²SCAN and r²SCAN). Each charge's start came from a search of many sites, shapes and spins in r²SCAN and HSE06. HSE06 relaxed those starts. To find two states that a downhill path joins, one charge's structure is then given the other charge and relaxed. Each method relaxed both states at those spins, and followed each along the line through the minima, with closed shells kept unpolarised. Lower electronic states were searched for at both minima's structures, and not at the other points. The points take a looser SCF tolerance than the default, which moved a test's energy by under 0.2 meV. Where the carrier leaves its orbital on the defect, the difference of the two curves is extended as a straight line. Levels have Kumagai and Oba's correction (Phys. Rev. B 89, 195205), and count from that method's own band edges. The ions beyond the cell are added, as a second vibration that a point charge displaces, to the relaxation energies, Huang–Rhys factors, light, barriers and cross-sections. Cross-sections follow Alkauskas, Yan and Van de Walle (Phys. Rev. B 90, 075202), on each method's anharmonic curves. All take HSE06's electron–phonon coupling with the bands within 26 meV of the edge, uncorrected for the cell's charge, and a point charge's Sommerfeld factor at HSE06's harmonic mean mass. That analysis is by our own code. There is no spin–orbit coupling, dispersion term, vibrational entropy or narrowing of the gap by vibrations.", "lab_check": {"result": "This kind missed most of the marks that were set before it was compared with measurements. Only its levels passed. The figures are HSE06's, mostly for Si, Ge and GaN, and no gate oxide or silicon nitride was checked.", "levels": "Passed in HSE06 and DD-r²SCAN, and missed in the other two. 55 of 57 were found, and missed by 0.13 eV on average (10% of the gap), and by up to 0.67. DD-r²SCAN's missed by 0.13, HISS's by 0.18 and r²SCAN's by 0.28. Differences within a host missed by 0.14 eV, which is 90% of their mean size, though those over 0.2 eV had the right sign in 93% of pairs. The only three in oxides (Ga₂O₃ and ZnO) were all about 0.4 eV too shallow (34 to 71% of their depth). HSE06's gaps of GaN and AlN are 8% too narrow, and the other hybrids' 5 to 16% too wide. Oxides' gaps may be further off.", "relaxation_energies": "Missed. 20 were too large by 0.17 eV on average (53% of the measured mean), as an offset and not a factor, and the other hybrids' were larger still. In GaN about 0.07 eV of that comes from how the measured ones are defined. Changes within a host were good to 28%, and those over 0.1 eV had the right sign in 96% of pairs. Ten phonon energies were 37% too low, largely as they leave out the ions beyond the cell.", "light": "Missed. All 16 energies were too low, by 0.45 eV on average (17%; DD-r²SCAN's missed by 12% and HISS's by 11%) and by up to 1.3 in ZnO, though changes over 0.2 eV within a host all had the right sign. Ten widths in GaN were within 11% on average, but their order was unreliable.", "cross_sections": "Missed badly. 30 of 44 got a value. The 16 that release under three times their relaxation energy were off by a median factor of 10, and by up to 10⁵. The other 14 were off by a median factor of about 6,000, and by up to 10¹⁰ or more, nearly all too low, as were all 7 at attractive centres.", "barriers": "Missed. The cross-sections' own had a value for only 11, which missed by 0.02 eV on average, or as much as their size. Of the 16 classical barriers on the curves, 8 were under 0.1 eV, and the rest were 0.12 to 2.3 eV. So a high barrier or a small cross-section here doesn't show that the real capture is slow."}, "known_error": "A random sample, of 69 levels of 25 defects, was repeated in HSE06 in a cell about twice as large, at one k-point. In gaps over 2 eV the levels moved by 0.3% of the gap on average, the relaxation energies by 1.5% of their mean and the barriers by 5% of theirs. In narrower gaps those were 1.3%, 7% and 27%, the last mostly in a few cases. Cross-sections typically moved under twofold, but at worst by over 10⁵ (in Ge). By the later, fuller set of those repeats, about one in nine distances between the minima, and one in seven Huang–Rhys factors, moved by 10% or more. Searching 26 crossings in all coordinates changed their barriers by about 20% of their mean, and lowered 5 by over 0.1 eV. In a small cell, VASP's HSE06 repeated 172 sums of the two relaxation energies to 0.3% of their mean in the wider gaps, and to 0.5% in the narrower. In one more it ended in another electronic state, and was 55% higher. A barrier that rests on an extended curve is rough. Searching 47 defects again, with three times the random moves, found a state that was over 0.1 eV lower at 5 of their 154 stable charges (3%), all in oxides.", "definitions": "Q is the mass-weighted distance along the straight line from the higher charge's minimum (x = 0) to the lower's (x = 1). A charge's relaxation energy is its energy at the other's structure above its own minimum. Its phonon energy is from the cell's curvature along Q about that minimum, and its Huang–Rhys factor counts the phonons in its relaxation. A barrier on the curves is the least classical energy at which the two states meet, with the carrier at its band's edge. Tunnelling or a crossing off the line can make a real activation energy far lower, and a repulsive centre's field adds to it. Marcus's is (released − λ)²/4λ, for the mean relaxation energy λ, where the two are within twofold. A capture is inverted if it releases more than the final charge's relaxation energy. Light's energies are vertical ones, between the level and that band's edge. They're given where they lie in the gap and both charges keep the carrier on the defect, and don't show that it glows. A width is at half height, for a Gaussian. It takes one vibration along the line for all those in the cell, and so is narrower than they would give wherever soft and stiff ones both take part. A cross-section is for direct capture by many phonons alone, into one final structure, and is the coefficient over √(3kT/m), with the density-of-states mass. It leaves out capture through excited or hydrogen-like states, other vibrations, Auger capture and light, so a real one can be far larger. The carrier is taken to be in its band, though many oxides trap holes by themselves. A host's atom between the sites, with an empty site beside it, has sometimes just swung aside by about 1 Å, with its bonds whole. A small v is a vacancy.", "notes_with_values_in_HSE06_unless_they_name_another_method": ["In this host HSE06 traps a hole with no defect, about 0.18 eV from its band's edge. So a defect binds one only by as much as its level is deeper than that."], "band_gap_eV": {"HSE06": 5.29, "DD-r²SCAN": 6.01, "HISS": 6.14, "r²SCAN": 4.15}, "level_above_valence_band_eV": {"HSE06": 2.68, "DD-r²SCAN": 2.9, "HISS": 2.94, "r²SCAN": 2.11}, "distance_between_the_minima_u½Å": {"HSE06": 1.76, "DD-r²SCAN": 1.73, "HISS": 1.72, "r²SCAN": 1.61}, "longest_move_of_an_atom_Å": {"HSE06": 0.12, "DD-r²SCAN": 0.12, "HISS": 0.12, "r²SCAN": 0.11}, "part_of_each_relaxation_energy_from_ions_beyond_the_cell_eV": 0.27, "states": [{"charge": 1, "net_spin_μB": 1, "structure_in_HSE06": "One Mo lies on a 7-fold site of Zr, with 7 O at 1.88 to 2.31 Å.", "relaxation_energy_eV": {"HSE06": 0.99, "DD-r²SCAN": 1.01, "HISS": 1.07, "r²SCAN": 0.88}, "phonon_energy_meV": {"HSE06": 47, "DD-r²SCAN": 48, "HISS": 50, "r²SCAN": 46}, "Huang_Rhys_factor": {"HSE06": 18.0, "DD-r²SCAN": 19.0, "HISS": 19.0, "r²SCAN": 16.0}}, {"charge": 0, "net_spin_μB": 2, "structure_in_HSE06": "One Mo lies on a 7-fold site of Zr, with 7 O at 2.02 to 2.20 Å.", "relaxation_energy_eV": {"HSE06": 1.06, "DD-r²SCAN": 1.09, "HISS": 1.16, "r²SCAN": 0.93}, "phonon_energy_meV": {"HSE06": 45, "DD-r²SCAN": 47, "HISS": 49, "r²SCAN": 46}, "Huang_Rhys_factor": {"HSE06": 21.0, "DD-r²SCAN": 21.0, "HISS": 21.0, "r²SCAN": 18.0}}], "electron_capture": {"reaction": "Mo_Zr(+1) + e⁻ → Mo_Zr(0)", "centre": "attractive", "energy_released_eV": {"HSE06": 2.61, "DD-r²SCAN": 3.11, "HISS": 3.2, "r²SCAN": 2.04}, "barrier_rests_on_an_extended_curve_in": "DD-r²SCAN and r²SCAN", "Marcus's_barrier_eV": {"HSE06": 0.61, "DD-r²SCAN": 1.01, "HISS": 0.97, "r²SCAN": 0.36}, "emitted_light_eV": {"HSE06": 1.55, "DD-r²SCAN": 2.02, "HISS": 2.04, "r²SCAN": 1.11}, "its_width_at_0_K_eV": {"HSE06": 0.59, "DD-r²SCAN": 0.6, "HISS": 0.63, "r²SCAN": 0.55}, "absorbed_light_that_frees_the_carrier_eV": {"HSE06": 3.6, "DD-r²SCAN": 4.12, "HISS": 4.27, "r²SCAN": 2.92}, "doubts_on_the_cross_section": "An attractive centre often captures much faster through its hydrogen-like states.", "direct_multiphonon_cross_section_at_300_K_cm²": {"HSE06": 9.9e-20, "DD-r²SCAN": 2e-22, "HISS": 5.2e-22, "r²SCAN": 6.6e-18}, "its_range_among_the_hybrids_in_decades": 2.7, "in_HSE06": {"coupling_eV_per_u½Å": 0.0079, "coupling_taken_at": "Mo_Zr(0)", "Sommerfeld_factor_at_300_K": 9.7, "coefficient_at_300_K_cm³_per_s": 6.6e-13, "cross_section_cm²": {"150 K": 4.7e-20, "450 K": 3.6e-19}, "its_activation_energy_near_300_K_eV": 0.06}}, "hole_capture": {"reaction": "Mo_Zr(0) + h⁺ → Mo_Zr(+1)", "centre": "neutral", "energy_released_eV": {"HSE06": 2.68, "DD-r²SCAN": 2.9, "HISS": 2.94, "r²SCAN": 2.11}, "barrier_rests_on_an_extended_curve_in": "HSE06, DD-r²SCAN, HISS and r²SCAN", "Marcus's_barrier_eV": {"HSE06": 0.67, "DD-r²SCAN": 0.81, "HISS": 0.75, "r²SCAN": 0.4}, "emitted_light_eV": {"HSE06": 1.69, "DD-r²SCAN": 1.89, "HISS": 1.87, "r²SCAN": 1.23}, "its_width_at_0_K_eV": {"HSE06": 0.53, "DD-r²SCAN": 0.54, "HISS": 0.56, "r²SCAN": 0.51}, "absorbed_light_that_frees_the_carrier_eV": {"HSE06": 3.74, "DD-r²SCAN": 3.99, "HISS": 4.1, "r²SCAN": 3.04}, "direct_multiphonon_cross_section_at_300_K_cm²": {"HSE06": 7.5e-22, "DD-r²SCAN": 3.1e-23, "HISS": 1.1e-22, "r²SCAN": 4.5e-19}, "its_range_among_the_hybrids_in_decades": 1.4, "in_HSE06": {"coupling_eV_per_u½Å": 0.025, "coupling_taken_at": "Mo_Zr(+1)", "Sommerfeld_factor_at_300_K": 1.0, "coefficient_at_300_K_cm³_per_s": 4.8e-15, "cross_section_cm²": {"150 K": 2.1e-22, "450 K": 4.7e-21}, "its_activation_energy_near_300_K_eV": 0.09}}, "agreement_between_methods": {"the_level_lies": {"in the gap's upper half": "HSE06 and r²SCAN", "in the gap's lower half": "DD-r²SCAN and HISS"}, "the_lower_barrier_on_the_curves_is": {"the electron's": "HSE06, DD-r²SCAN, HISS and r²SCAN"}, "the_electron's_capture_is": {"inverted": "HSE06, DD-r²SCAN, HISS and r²SCAN"}, "the_hole's_capture_is": {"inverted": "HSE06, DD-r²SCAN, HISS and r²SCAN"}, "range_of_λ_among_the_hybrids_as_percent_of_its_mean": 9}, "atoms_in_HSE06": {"orbital_that_takes_the_carrier": "By Löwdin's projections at x = 0.5 and one k-point, which can make like atoms differ, it has 67% on Mo1 (mostly d) and 9% on O1 (mostly p), and 1% on the half of the atoms that is furthest from the defect.", "bonds_and_near_distances_that_change_most_Å_from_+1_to_0": ["O1–Mo1 1.878 → 2.052", "Zr2–O1 2.198 → 2.058", "O7–Mo1 2.307 → 2.204", "O1–Zr1 2.220 → 2.126", "O4–Mo1 2.033 → 2.119", "O2–Mo1 1.935 → 2.016"], "columns": "atom | place at x = 0, in Å from the defect's middle | move to x = 1, in Å | moments at x = 0 and 1, in μB | Bader charges likewise", "nearest_atoms": ["Mo1 | 0.00 0.00 0.00 | 0.06 0.05 -0.03 | 0.81 1.61 | 2.67 2.37", "O1 | -1.09 -1.36 0.70 | -0.07 -0.05 0.04 | 0.02 0.06 | -1.19 -1.28", "O2 | -1.52 1.17 -0.27 | -0.10 -0.01 0.00 | 0.03 0.04 | -1.23 -1.28", "O3 | -0.70 -0.60 -1.79 | -0.02 -0.03 -0.01 | 0.01 0.03 | -1.26 -1.28", "O4 | 1.51 -1.01 -0.91 | 0.09 -0.04 -0.07 | 0.01 0.04 | -1.30 -1.34", "O5 | 0.64 1.48 1.33 | 0.05 0.05 0.08 | 0.03 0.04 | -1.31 -1.34", "O6 | 1.13 -0.97 1.61 | 0.02 0.01 -0.03 | 0.01 0.02 | -1.32 -1.34", "O7 | 1.13 1.60 -1.23 | -0.01 0.00 0.02 | 0.01 0.03 | -1.35 -1.35", "Zr1 | -0.38 -2.12 2.66 | -0.02 0.03 -0.05 | 0.01 0.01 | 2.73 2.73", "Zr2 | -2.90 -2.57 0.42 | 0.05 0.03 0.02 | 0.00 0.01 | 2.73 2.73"]}, "curves_in_HSE06": {"columns": "x | Q in u½Å | the cell's energy in eV above its own minimum, of Mo_Zr(+1) | of Mo_Zr(0). Brackets mark a point that the curve leaves out, as one charge's electrons are changing their state there or before it, and a dash one that wasn't obtained.", "points": ["-1.61 | -2.82 | 2.631 | –", "-1.22 | -2.14 | 1.426 | (3.921)", "-0.83 | -1.46 | 0.623 | 2.789", "-0.43 | -0.75 | 0.155 | 1.658", "0.00 | 0.00 | 0.000 | 0.793", "0.25 | 0.44 | 0.049 | 0.440", "0.50 | 0.88 | 0.189 | 0.193", "0.75 | 1.32 | 0.414 | 0.048", "1.00 | 1.76 | 0.717 | 0.000", "1.43 | 2.51 | 1.394 | 0.137", "1.90 | 3.33 | (2.333) | 0.599", "2.37 | 4.16 | – | 1.404", "2.86 | 5.02 | – | 2.611"]}, "host_crystal": {"primitive_cell_Å": ["5.1534 0.0000 -0.0098", "0.0000 5.2249 0.0000", "-0.8617 0.0000 5.2606"], "supercell_matrix": [[-1, -2, -1], [1, -2, 1], [-2, 1, 1]], "nearest_image_Å": 12.5, "means_over_directions_in_r²SCAN": {"optical_permittivity": 4.86, "static_permittivity": 20.1, "mean_longitudinal_optical_phonon_meV": 87}, "masses_of_one_band_and_valley_in_HSE06": {"electron": {"density_of_states": 3.1, "harmonic_mean": 1.4}, "hole": {"density_of_states": 3.3, "harmonic_mean": 2.6}}}, "run_times": ["HSE06 relaxation and search for lower electronic states in our DFT code, 3 runs (144 atoms): 24 to 31 s each on one H100.", "HSE06 in our DFT code: both charges' relaxations, the points of both curves, and the searches for lower electronic states (144 atoms): 310 s on one H100.", "HSE06 relaxation of the perfect supercell, and band edges in the primitive cell, in our DFT code (144 atoms): 16 s on one H200.", "HSE06 electron–phonon couplings with the band edges in our DFT code (144 atoms): 196 s on one H100.", "DD-r²SCAN in our DFT code: both charges' relaxations, the points of both curves, and the searches for lower electronic states (144 atoms): 291 s on one H100.", "DD-r²SCAN relaxation of the perfect supercell, and band edges in the primitive cell, in our DFT code (144 atoms): 24 s on one H200.", "HISS in our DFT code: both charges' relaxations, the points of both curves, and the searches for lower electronic states (144 atoms): 298 s on one H100.", "HISS relaxation of the perfect supercell, and band edges in the primitive cell, in our DFT code (144 atoms): 33 s on one H200.", "r²SCAN in our DFT code: both charges' relaxations, the points of both curves, and the searches for lower electronic states (144 atoms): 609 s on 32 vCPUs (AMD EPYC).", "r²SCAN relaxation of the perfect supercell, and band edges in the primitive cell, in our DFT code (144 atoms): 12 s on 32 vCPUs (AMD EPYC)."]}